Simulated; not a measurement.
{"formula": "Sr3Pt7Sn2", "space_group": "R-3m", "property": "Mössbauer parameters", "of": {"nucleus": "119Sn"}, "method": {"name": "r²SCAN", "program": "dft", "known_error": "In our tests its isomer shifts missed 27 measured ones by 0.12 mm/s on average, and its splittings were typically a quarter off, and too large for tin(II)."}, "notes": ["The parameters are for atoms at rest. Velocities are for the γ ray of 23.87 keV. The splitting has the sign of eQVzz, for the excited level's tabulated quadrupole moment Q of −132 mb (Stone, IAEA, INDC(NDS)-0833, 2021).", "The isomer shift is against CaSnO₃ or SnO₂, from the density at the nucleus by a straight line that is fitted to the measured shifts of 27 sites. How well it ranks similar crystals hasn't been tested.", "Spin–orbit coupling is left out, which can move the gradients at and beside Pt and Sn. In our tests it moved some heavy elements' by next to nothing, and Bi's in Bi₂Se₃ by over half."], "structure": {"cell": {"a": 5.725, "c": 26.108}, "sites": [["Sr", "3a", 0, 0, 0], ["Sr", "6c", 0, 0, 0.1416], ["Pt", "3b", 0, 0, 0.5], ["Pt", "18h", 0.1647, 0.8353, 0.4149], ["Sn", "6c", 0, 0, 0.3317]], "relaxed_in": "r²SCAN", "starting_structure": "a calculated one from the Alexandria database"}, "values": {"sites": {"Sn": {"isomer_shift_mm_per_s": 1.59, "quadrupole_splitting_mm_per_s": 0.98, "Vzz_1e21_V_per_m2": -11.8, "asymmetry": 0, "Vzz_axis": "along c"}}}, "ground_state": {"method": "r²SCAN", "program": "dft", "energy_above_hull_meV_per_atom": 73, "magnetic_order": "none"}, "notes_on_the_results": {"notes": ["By Löwdin's projections, Sn's valence shell holds 1.31 s and 2.74 p electrons, of which the p orbital along the axis of Vzz holds 0.99 electrons, and the two across it 0.87 each on average. These counts move charge from anions to cations, so they compare only between sites with like neighbours, and to about 0.03 electron. In our tests an imbalance of under 0.2 electron followed the gradient poorly. In a few test crystals an s electron was worth about +3.6 mm/s of shift, and a p electron −0.4."]}, "run_times": {"this_property": ["r²SCAN single point with electric field gradients (12 atoms, 864 k-points): 12 s on 16 vCPUs (AMD EPYC).", "r²SCAN single point with electric field gradients (12 atoms, 392 k-points): 20 s on 4 vCPUs (AMD EPYC).", "r²SCAN single point (12 atoms, 392 k-points): 27 s on 4 vCPUs (AMD EPYC).", "Together these used 6.3 vCPU-minutes."]}}